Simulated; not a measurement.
{"formula": "ZnInGeAs3", "space_group": "Cm", "property": "surface energy and work function", "of": {"face": "(2 0 -1)", "terminations": ["half a plane of Zn, with As at 1.13 Å beneath it as cut", "half a plane of Zn, with As at 0.35 Å beneath it as cut"]}, "method": {"name": "r²SCAN+rVV10 on a slab", "program": "dft", "known_error": "In our r²SCAN tests, work functions were 0.2 eV too low on average and up to 0.7 (37 faces of 16 crystals), and five elements' mean surface energies within 21% of measurement; compounds' are untested."}, "notes": ["The surface stress is rough: in our test on one face of a metal, it went from 0.8 to 1.9 N/m with the mesh and the thickness.", "The cut leaves half of one plane on each side, and a face that ends in a whole plane can have very different values.", "The cut breaks 7.2 Zn–As (2.42 to 2.47 Å) and 3.6 Ge–As (2.42 Å) bonds per nm², for the two new faces together.", "The slab's two sides differ, so its energy and stress are their means, and any pair of numbers is in the order of the terminations.", "The slab is bare and stoichiometric. A learned potential (PET-OMat) chose its cut and starting positions, from which r²SCAN+rVV10 relaxed it, with its middle held. A reconstruction may have been missed, and no other thickness was tried."], "caution": "Some of these results are doubtful; see the notes after them.", "values": {"mean_surface_energy_J_per_m2": 0.92, "work_function_eV": null, "mean_tensile_surface_stress_averaged_over_directions_N_per_m": 0.9, "outer_atoms_move_out_from_slab_middle_A": [{"Zn": -0.94}, {"Zn": -0.75}]}, "structure": {"cell": {"a": 13.531, "b": 4.082, "c": 5.804, "beta": 115.29}, "sites": [["Zn", "2a", 0, 0, 0], ["In", "2a", 0.3321, 0, 0.3172], ["Ge", "2a", 0.662, 0, 0.6373], ["As", "2a", 0.1545, 0, 0.8793], ["As", "2a", 0.5065, 0, 0.229], ["As", "2a", 0.8328, 0, 0.5982]], "relaxed_in": "r²SCAN+rVV10", "starting_structure": "a calculated one from the Alexandria database", "slab": {"atoms": 36, "thickness_A": 15.7, "surface_cell": {"a": 7.08, "b": 8.16, "gamma": 106.8}}}, "ground_state": {"method": "r²SCAN+rVV10", "program": "dft", "energy_above_hull_meV_per_atom": 26, "magnetic_order": "none"}, "notes_on_the_results": {"notes": ["The crystal has next to no gap, but the slab has one of 0.42 eV, and its Fermi level is taken at the middle of that. So its levels are unreliable, and aren't given as values.", "Relaxing forms new As–As bonds of 2.50 Å.", "It moves As atoms by up to 1.3 Å, so the values are of a face that has rearranged, and may no longer end as it was cut.", "Another cut of this face gives 0.81 J/m², as the mean of its two sides.", "The remaining notes are on the crystal's structure and ground state.", "The ground state's bands, in r²SCAN+rVV10, touch or overlap only slightly, and that functional can close a real gap."]}, "run_times": {"this_property": ["The learned potential PET-OMat, first guess at the structure, which DFT may not use (6 atoms): 10 s on 4 vCPUs (AMD EPYC).", "The learned potential PET-OMat, screening and relaxations of candidate slabs, 4 runs (at most 112 atoms): from 34 s (1 face) to 2.5 min (15 faces) on 16 vCPUs (Intel Xeon), summing to 4.9 min.", "r²SCAN+rVV10 relaxation in a fixed cell (18 atoms, 63 k-points, cell with vacuum, 5 steps): 3.8 min on 4 vCPUs (Intel Xeon Platinum 8259CL).", "r²SCAN+rVV10 relaxation in a fixed cell, 4 runs (36 atoms, 30 k-points, cell with vacuum): from 1.8 min (6 steps) to 4.2 min (9 steps) on 16 vCPUs (AMD EPYC), summing to 11 min.", "r²SCAN+rVV10 single point, 7 runs: from 47 s (12 atoms, 728 k-points) to 2.8 min (36 atoms, 56 k-points, cell with vacuum) on 16 vCPUs (AMD EPYC), summing to 12 min.", "r²SCAN+rVV10 single point (6 atoms, 1,540 k-points): 2.7 min on 4 vCPUs (Intel Xeon Platinum 8259CL).", "r²SCAN+rVV10 single point with band energies, 2 runs (36 atoms, 56 k-points, bands at 20 k-points, cell with vacuum): 3.3 to 3.6 min each on 16 vCPUs (AMD EPYC).", "Together these used 9.9 vCPU-hours.", "These runs were for 5 cuts of its faces together."]}}